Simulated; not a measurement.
{"formula": "AgIn(BF4)2", "space_group": "P-3", "property": "Bader charges", "method": {"name": "r²SCAN, with Bader's analysis of the density", "program": "our DFT code", "known_error": "In our tests on over 100 crystals, our DFT code's and VASP's mean charges of an element differed by 0.01 e in the median, and by about 0.3 e at most, in perchlorates, where our DFT code's match a calculation with all the electrons."}, "notes": ["A Bader charge is not an oxidation state: in a salt it's usually smaller, and in an alloy it also counts how the atoms share the space.", "Our own script averages the atoms' charges, and gives any maximum of the density on a bond between two like atoms of a non-metal or metalloid to those atoms.", "The remaining notes are on the crystal's structure and ground state.", "r²SCAN puts Cu's and Ag's filled d levels too high, so such a compound's gap is typically 1 to 2 eV too narrow, and can close."], "structure": {"cell": {"a": 5.005, "c": 8.287}, "sites": [["Ag", "1a", 0, 0, 0], ["In", "1b", 0, 0, 0.5], ["B", "2d", "1/3", "2/3", 0.2515], ["F", "2d", "1/3", "2/3", 0.422], ["F", "6g", 0.0707, 0.3995, 0.1975]], "relaxed_in": "r²SCAN", "starting_structure": "a calculated one from the Alexandria database"}, "values": {"mean_charges_e": {"Ag": 0.86, "In": 0.98, "B": 2.52, "F": -0.86}, "mean_basin_volumes_Å3": {"Ag": 21.0, "In": 28.4, "B": 1.0, "F": 15.6}}, "ground_state": {"method": "r²SCAN", "program": "our DFT code", "energy_above_hull_meV_per_atom": 48, "magnetic_order": "none"}, "run_times": {"this_property": ["Our DFT code, r²SCAN single point with Bader charges (12 atoms, 288 k-points): 16 s on 4 vCPUs (AMD EPYC)."]}}